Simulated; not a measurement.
{"formula": "HgGa2S4", "space_group": "I-4", "property": "relaxed structure and ground state", "method": {"name": "PBE", "program": "VASP 6.6.1", "in_general": "The crystal is relaxed with density functional theory in VASP, a plane-wave PAW code, using PBE, a GGA functional, with spin. DFT starts from a learned potential's guess (PET-MAD or PET-OMat) where that lies near the starting structure, and from the starting structure too where the guess goes far. A few collinear magnetic orders are tried wherever a moment survives, and the relaxation keeps the starting symmetry unless such an order lowers it. All this is at 0 K, for perfectly ordered crystals, without zero-point energy, spin–orbit coupling, a Hubbard U or long-range dispersion forces. VASP gives the energies, forces and stresses, and our own optimiser moves the atoms and the cell, with the stress corrected for the finite cutoff."}, "structure": {"cell": {"a": 5.646, "c": 10.419}, "sites": [["Hg", "2a", 0, 0, 0], ["Ga", "2b", 0, 0, 0.5], ["Ga", "2c", 0, 0.5, 0.25], ["S", "8g", 0.2312, 0.2272, 0.6362]], "relaxed_in": "PBE", "starting_structure": "a measured one from the Crystallography Open Database", "before_relaxation": {"space_group": "I-4", "cell": {"a": 5.511, "c": 10.239}, "sites": [["Hg", "2a", 0, 0, 0], ["Ga", "2b", 0, 0, 0.5], ["Ga", "2c", 0, 0.5, 0.25], ["S", "8g", 0.2282, 0.2325, 0.6374]]}}, "values": {"volume_Å3_per_atom": 23.73, "density_g_per_cm3": 4.68, "formation_energy_eV_per_atom": -0.547, "band_gap_eV": 1.55, "least_direct_gap_eV": 1.55, "magnetic_order": "none"}, "measured": ["Measured at an unlisted temperature: a = 5.511 Å and c = 10.239 Å (Schwer and Krämer, Zeitschrift für Kristallographie 190, 103, 1990; COD 8104319). The relaxed volume is 6.8% larger. In the measured cell, the relaxed fractional coordinates put every atom within 0.04 Å of its measured place."], "notes_on_the_results": {"notes": ["Relaxed HgGa₂S₄: space group I-4, 7 atoms in the primitive cell, 23.73 Å³ per atom, 4.68 g/cm³", "Neighbours: Hg has 4 S at 2.59 Å [HgS₄ tetrahedron]. Ga1 has 4 S at 2.32 Å [GaS₄ tetrahedron, angles 104 to 112°]. Ga2 has 4 S at 2.31 Å [GaS₄ tetrahedron, angles 105 to 118°]. S has 2 Ga at 2.31 and 2.32 Å (112° apart) and 1 Hg at 2.59 Å. The shortest Hg–Ga distance is 3.84 Å and Ga–Ga 3.84 Å.", "Formation energy: −0.547 eV per atom, from simple cubic Hg (space group Pm-3m, not its usual form), α-Ga (space group Cmce) and orthorhombic S₈ (space group Fddd).", "Magnetism: no moments survive from a start with parallel spins.", "Band gap (PBE): 1.55 eV, direct, at Γ."]}, "run_times": {"this_calculation": ["VASP, PBE single point, 2 runs (7 atoms): 16 s (32 k-points, spin-polarised, light settings) and 30 s (128 k-points) on 16 vCPUs.", "The learned potential PET-OMat, finite-difference Hessian to precondition DFT's relaxation (7 atoms): 9 s on 4 vCPUs (Intel Xeon).", "VASP, PBE relaxation (7 atoms, 32 k-points, 3 steps): 33 s on 16 vCPUs (Intel Xeon).", "VASP, PBE single point with band energies (7 atoms, 4×4×4 k-mesh, bands at 98 k-points): 39 s on 16 vCPUs (AMD EPYC).", "Together these used 32 vCPU-minutes."]}}